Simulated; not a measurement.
{"formula": "YAuO2", "space_group": "P6_3/mmc", "property": "electric field gradients and quadrupole couplings", "method": {"name": "r²SCAN", "program": "dft", "known_error": "These runs use's own PAW data, which differ from the ground state's."}, "notes": ["The gradients are for atoms at rest. Vzz is the tensor's principal value of largest size. A coupling is the size of eQVzz/h, for the isotope's tabulated quadrupole moment Q (Stone, IAEA, INDC(NDS)-0833, 2021).", "Spin–orbit coupling is left out, which can move the gradients at and beside Au. In our tests it moved some heavy elements' by next to nothing, and Bi's in Bi₂Se₃ by over half.", "The remaining notes are on the crystal's structure and ground state.", "In our tests on compounds of Rh, Ir, Pd, Pt or Au with oxygen or a halogen, the gap in r²SCAN was typically 30 to 50% narrower than HSE06's, which may itself be too wide.", "With spin–orbit coupling a gap in r²SCAN is usually too narrow, so it needn't be nearer the real one than the gap without."], "structure": {"cell": {"a": 3.556, "c": 12.05}, "sites": [["Y", "2a", 0, 0, 0], ["Au", "2c", "1/3", "2/3", 0.25], ["O", "4f", "1/3", "2/3", 0.0824]], "relaxed_in": "r²SCAN", "starting_structure": "a calculated one from the Materials Project"}, "values": {"sites": {"Y": {"Vzz_1e21_V_per_m2": 13.2, "asymmetry": 0.0}, "Au": {"Vzz_1e21_V_per_m2": -37.0, "asymmetry": 0.0, "Vzz_axis": "along c (towards a neighbouring O)", "isotope": "197Au", "quadrupole_coupling_size_MHz": 490, "highest_NQR_line_MHz": 245}, "O": {"Vzz_1e21_V_per_m2": 8.52, "asymmetry": 0.0, "isotope": "17O", "quadrupole_coupling_size_MHz": 5.28, "highest_NQR_line_MHz": 1.58}}}, "ground_state": {"method": "r²SCAN", "program": "dft", "energy_above_hull_meV_per_atom": 59, "magnetic_order": "none"}, "notes_on_the_results": {"notes": ["By Löwdin's projections in the DFT code, Au's d orbitals hold 9.54 electrons, and dxy + dx²−y² − (dxz + dyz)/2 − dz² is +0.40, with z along the axis of Vzz. These counts move charge from anions to cations, so they compare only between sites with like neighbours, and to about 0.03 electron. A positive imbalance makes Vzz more positive, but uneven p orbitals, which aren't counted, often outweigh it.", "The gradient at Au is less sure than the known error says. Those of linear gold(I) were 11 to 38% too small, and those of square-planar gold(III) up to 1.9 mm/s off, most of all where the measured one is near zero."]}, "run_times": {"this_property": ["r²SCAN single point with electric field gradients (8 atoms, 363 k-points): 10 s on 4 vCPUs (Intel Xeon).", "r²SCAN single point (8 atoms, 363 k-points): 8 s on 4 vCPUs (AMD EPYC).", "Together these used 72 vCPU-seconds."]}}